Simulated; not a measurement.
{"film": "amorphous In–Ga oxide (In:Ga = 2:1)", "defect": "an oxygen vacancy", "method": "Plane-wave PAW DFT in VASP 6.6.1, with the potentials In_d, Ga_d_GW, Zn, O and H, at 450 eV, in a periodic amorphous cell of about 72 metal atoms, made self-consistent at the one k-point (¼, ¼, ¼). Each run begins with a rough one in PBEsol, which in a charged cell gives a BRMIX warning, as it starts from neutral atoms. Every run is a single point at a structure that r²SCAN relaxed in our DFT code, in a cell that a learned potential had quenched. A defect's structure is a minimum from a search about one site. It needn't be the lowest there, nor its charge the stable one. The cell has one defect for about 100 O, and a uniform background cancels any charge. Its O are matched to the perfect film's by the least movement, which also names any vacant site, and a distance from the defect is from the nearest of that site and its H. r²SCAN and LAK are meta-GGAs, and HSE06 is a screened hybrid. A quadrupole coupling, as NMR sees it, is C_Q = eQV_zz/h, where V_zz is the largest principal value in size of the electric field gradient at the nucleus, with the atoms at rest and no spin. η is that tensor's asymmetry, from 0 to 1, and near 1 the sign of C_Q means little. Q is 2.85783 for ²H, −25.58 for ¹⁷O, 772 for ¹¹⁵In, 107 for ⁷¹Ga and 122 for ⁶⁷Zn, in mb (Pyykkö, Mol. Phys. 116, 1328, 2018), the last good to 8%. The cores are frozen, so their polarisation is left out. The atoms described are any H, any hydroxyl's O, the nearest metal to any H on metal and, where electrons are trapped, the nearby metal or pair of metals whose spheres gain most s electrons in r²SCAN. Beside an H, those must also match the metals that hold the electrons in our DFT code. If that leaves no O or no metal, the most changed one is added, which is that within 4 Å whose 1s level the defect moves most, up or down. In, Ga and Zn count as bonded to O within 2.65, 2.35 and 2.5 Å, and to H within 2.45, 2.2 and 2.25, and H to O within 1.3.", "film's_making": "The film is modelled by 8 cubic, periodic and stoichiometric cells of 180 atoms, with no surface and no hydrogen of their own. A learned potential cooled each from a melt, at 10 K/ps from 1,900 to 700 K, at no pressure. r²SCAN relaxed the cells to zero pressure, though a cube keeps a shear stress of about 1 GPa, and aged them: it put a vacancy (neutral, and +2) or a proton at each O, or a hydride beside each metal atom, relaxed, undid that and relaxed again, and kept any form that was over 0.04 eV lower with no O–O or metal–metal bond. A wider search can still find lower ones. A sputtered or ALD film isn't made so, and its structure may differ.", "known_errors": "Against PySCF's r²SCAN with all electrons in 11 small molecules, the gradients at In, Ga and Zn were on average 10 to 12% too small with the usual potentials, and 2 to 4% with semicore ones, which free the next s and p shells. With either they were about 4% too small at O, and 3% too large at H. In four cells of amorphous InGaZnO₄, semicore potentials raised In's by 10%, Ga's by 9% and Zn's by 4%. No value here is corrected for that. In five defects' cells with the usual potentials, a cutoff of 600 eV or four k-points moved an element's in r²SCAN by under 1% on average. No larger cell was tried, and no second code has repeated a film.", "lab_check": "Against seven measured couplings of Zn, Ga and O in crystalline oxides and hydroxides, r²SCAN's median miss was 20%, which misses our bar of 15%, LAK's 20% and HSE06's 18%. r²SCAN's were 20 to 26% too small at three Ga, 43% at the one Zn, and up to 17% too large at three O. With semicore potentials, which we tried afterwards, its median miss was 18%. We found none at In or H, or in a film.", "series": "Quadrupole couplings: oxygen vacancies in amorphous In–Ga oxide (In:Ga = 2:1)", "cell": {"name": "cell 6, site 78", "atoms_with_no_defect": "In48 Ga24 O108", "side_Å": 13.28, "film's_density_g/cm³": 6.44}, "charge": "0", "metals_about_the_vacant_site_in_the_perfect_film": "In4", "atoms_within_4_Å_of_the_defect_or_described_below,_by_their_numbers_in_this_cell,_xyz_in_Å": "the vacant site: 0.00 0.00 0.00; In 15: 1.48 1.01 -0.19; In 9: -1.18 1.69 -0.26; In 13: -1.19 -0.94 1.70; O 133: 0.41 -2.04 0.98; O 130: 1.82 -0.44 -1.70; In 24: 1.00 -2.33 -0.99; O 100: -2.38 0.82 1.58; O 115: 0.07 0.42 3.04; O 112: 2.67 0.58 1.49; O 131: -2.83 0.77 -1.31; O 153: -0.28 2.53 -2.16; O 79: -1.82 -2.16 -2.06; O 108: -0.75 3.18 1.42; O 166: -2.67 -2.19 0.95; O 97: 1.95 3.10 -0.13; Ga 49: 1.78 1.11 3.01; Ga 50: -2.63 -0.53 -2.60; In 12: 0.36 1.19 -3.65; Ga 57: 2.03 -2.76 1.93; O 159: -1.32 0.02 -3.74", "about_this_form": ["In r²SCAN this form's highest filled level lies 0.3 to 0.7 eV under the conduction edge. ", "The perfect film here is a lower form of the cell, to which the search for this defect led."], "nuclei": [{"nucleus": "¹⁷O of atom 97", "is": "the most changed O within 4 Å", "neighbours_(and_how_many_O_each_metal_has)": "In at 2.12 Å (6 O), In at 2.15 Å (3 O), In at 2.19 Å (6 O)", "from_the_defect_Å": 3.67, "in_the_perfect_film": "In at 2.04 Å (4 O), In at 2.14 Å (6 O), In at 2.22 Å (6 O)", "moved_from_there_Å": 0.04, "in_the_perfect_film_in_r²SCAN": {"C_Q_MHz": -4.46, "η": 0.56}, "C_Q_MHz": {"r²SCAN": -3.21, "LAK": -3.09, "HSE06": 3.45}, "η": {"r²SCAN": 0.99, "LAK": 0.91, "HSE06": 0.92}}, {"nucleus": "¹¹⁵In of atom 15", "is": "a metal with a share of the trapped electrons", "neighbours": "O at 2.11, 2.12 and 2.15 Å; nearest metal In at 2.75 Å", "from_the_defect_Å": 1.8, "in_the_perfect_film": "O at 2.04, 2.04, 2.10 and 2.16 Å; nearest metal In at 3.18 Å", "moved_from_there_Å": 0.37, "s_electrons_gained_in_r²SCAN": 0.11, "in_the_perfect_film_in_r²SCAN": {"C_Q_MHz": -323, "η": 0.63}, "C_Q_MHz": {"r²SCAN": 217, "LAK": 218, "HSE06": 225}, "η": {"r²SCAN": 0.36, "LAK": 0.42, "HSE06": 0.39}}, {"nucleus": "¹¹⁵In of atom 9", "is": "a metal with a share of the trapped electrons", "neighbours": "O at 2.16, 2.19, 2.26, 2.29 and 2.35 Å; nearest metal In at 2.75 Å", "from_the_defect_Å": 2.08, "in_the_perfect_film": "O at 2.12, 2.14, 2.18, 2.18, 2.23 and 2.27 Å; nearest metal Ga at 3.17 Å", "moved_from_there_Å": 0.15, "s_electrons_gained_in_r²SCAN": 0.1, "in_the_perfect_film_in_r²SCAN": {"C_Q_MHz": 68, "η": 0.83}, "C_Q_MHz": {"r²SCAN": -233, "LAK": -250, "HSE06": -249}, "η": {"r²SCAN": 0.36, "LAK": 0.33, "HSE06": 0.34}}], "other_atoms_within_4_Å": {"columns": "the atom (and its neighbours), its distance from the defect in Å, C_Q in MHz in the perfect film in r²SCAN, the same here in r²SCAN, LAK and HSE06, and η here in r²SCAN", "rows": ["In 13 (5 O, was 6 O) 2.28 81 183 181 193 0.72", "O 133 (In2Ga, was In3Ga) 2.30 1.66 5.04 4.66 5.31 0.13", "O 130 (In2Ga) 2.53 4.87 4.91 4.50 5.16 0.58", "In 24 (5 O) 2.72 -253 -385 -382 -409 0.39", "O 100 (In4) 2.97 -3.32 -3.75 -3.58 -3.92 0.43", "O 115 (In2Ga2) 3.07 3.37 3.19 3.02 3.37 0.84", "O 112 (InGa2) 3.12 5.61 5.70 5.37 5.88 0.11", "O 131 (In2Ga) 3.21 4.68 4.94 4.55 5.17 0.70", "O 153 (In4) 3.34 2.95 2.27 2.09 2.32 0.86", "O 79 (In2Ga) 3.49 3.62 3.39 3.11 3.61 0.73", "O 108 (In3Ga) 3.56 -2.35 -2.54 -2.42 -2.70 0.28", "O 166 (In2Ga) 3.59 5.47 5.41 4.93 5.72 0.23", "Ga 49 (4 O) 3.67 20.9 20.8 21.0 21.4 0.45", "Ga 50 (4 O) 3.73 -9.0 9.8 9.8 10.2 0.99", "In 12 (5 O) 3.86 359 353 348 372 0.26", "Ga 57 (5 O) 3.93 14.6 12.2 12.3 12.5 0.96", "O 159 (In2Ga) 3.97 5.27 5.17 4.77 5.43 0.31"]}, "run_times": ["r²SCAN ground state, with core levels and field gradients, in VASP, 2 runs (179 to 180 atoms): 432 to 879 s each on 16 vCPUs (AMD EPYC).", "LAK ground state, with core levels and field gradients, in VASP (179 atoms): 1,456 s on 16 vCPUs (AMD EPYC).", "HSE06 ground state, with core levels and field gradients, in VASP (179 atoms): 2,928 s on 16 vCPUs (AMD EPYC)."]}